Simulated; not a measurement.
{"material": "amorphous SiO₂/largely crystalline HfO₂ with an oxide layer of 75% Na and 25% Mo", "family": "dipole layers between amorphous silica and largely crystalline hafnia", "design": {"dopant": "Na", "codopant": "Mo", "share": 25}, "added_cations_1e14_per_cm2": {"Mo": 1.81, "Na": 5.44}, "method": "Learned potentials made this structure. NEP89 quenched the two films, and PET-MAD relaxed them, and then, with every mass set to 25 u, melted the middle of the stack at 5000 K, held it at 3200 K for 4.5 ps, cooled it to 1400 K in 9 ps and then to 100 K, and relaxed it. r²SCAN at 500 eV (PAW, Γ point, dipole correction) then relaxed it for up to 12 steps, towards 0.12 eV/Å. Atoms tagged 0 stayed where the potentials put them, and those tagged 2 moved as one body. The undoped stacks' and crystalline oxides' values were calculated beforehand in the DFT code, with the same PAW files. A threshold shift is the vacuum step of a blank, which is the same stack with a layer of HfO₂, less this stack's.", "check_against_measurements": "This method missed its check: for six elements, differences between mean shifts were 0.32 V off, where 0.25 was allowed and predicting no change gives 0.44. That supports a large change's direction, and not its size. The other quantities are unchecked. No measured shift was compared for Mo. No measured shift was compared for Na.", "limits": "There is no silicon channel, gate metal or fixed charge, and the layer was put at the interface by hand. The potentials have no explicit long-range electrostatics. PET-MAD's energies favour large dipoles more than r²SCAN's do, so it probably exaggerates differences between layers. The slab's free faces can set its gap. The melt's height is fixed by an assumed volume for each oxide, which the added thickness mostly repeats.", "note": "This is one small glass. Its step scatters from glass to glass by 0.6 to 1.2 V, depending on the layer, so only the mean of many is a prediction. A state's shares are as the DFT code divides it among the atoms, and another division would give other shares.", "zero_of_the_shifts": "The blank only adds HfO₂ to HfO₂, which should shift nothing, yet its vacuum step lies 0.26 ± 0.05 V from that of the stack with no layer, for an unknown cause. So the zero of these shifts is unsure by about that much, and those from the blank were mostly more negative than the measured ones.", "threshold_shift_of_all_cells_V": {"mean": -1.388, "standard_error": 0.07, "cells": 127, "mean_from_the_stack_with_no_layer": -1.122}, "r2SCAN": {"vacuum_step_hafnia_less_silica_eV": -0.16, "slab_gap_eV": 3.212, "highest_filled_state_shares": {"Si": 0.04, "O": 0.95, "Hf": 0.0, "Na": 0.02, "Mo": 0.0}, "lowest_empty_state_shares": {"Si": 0.0, "O": 0.39, "Hf": 0.04, "Na": 0.01, "Mo": 0.56}, "threshold_shift_V": -1.244, "largest_force_left_eV_per_angstrom": 0.066, "dopants": {"Mo": {"effective_coordination_number": 3.89, "oxygen_bond_angstrom": 1.778, "share_of_its_oxygens_on_Si": 0.0, "share_of_its_oxygens_on_Hf": 0.62}, "Na": {"effective_coordination_number": 3.46, "oxygen_bond_angstrom": 2.365, "share_of_its_oxygens_on_Si": 0.55, "share_of_its_oxygens_on_Hf": 0.41}}, "Si_O_Si_bridges": 47, "oxygens_on_one_Si": 3, "O_O_bonds": 0}, "structure_from_the_learned_potentials": {"cell_angstrom": [10.5, 10.5, 29.0], "elements": "Si O Si O O Si Si O Si O O O O Si O Si O O O O Si O Si O O Si Si Si O O O O Si O O Si O O O Si O O O Si O Si O O O O O O O Si Si O O O O O O O Si Si Si O Si O O Si O O O Hf O O O Hf Hf O Hf O O O O O O O O O O Hf O O O Hf O O O Hf O O O O O Hf O O O Hf O Hf O Hf Hf O Hf O O O O O Hf Hf O Hf Hf O O O Hf O Hf Hf O O Hf O O O Hf O Hf Hf O Na O O Na Na O Na O O Mo O O Na Mo Na O", "tags": "00001100011011111111101000011110101011010100110101001100111000000000110012211121221212212221111111212211222122122122121112221111221221122122211111111111111111111", "positions_angstrom": [[4.75, 7.036, 8.732], [2.42, 5.132, 5.986], [0.911, 1.338, 6.251], [9.968, 1.146, 5.482], [8.123, 1.018, 12.024], [7.236, 5.562, 9.342], [4.015, 5.354, 6.364], [6.361, 6.863, 8.942], [9.177, 10.267, 5.915], [10.265, 8.124, 9.974], [5.646, 0.579, 12.034], [8.077, 5.046, 8.085], [1.694, 3.803, 13.17], [4.231, 0.542, 11.14], [6.111, 4.481, 9.679], [0.107, 8.317, 11.578], [1.43, 6.231, 9.199], [9.676, 7.208, 12.332], [4.514, 0.668, 9.472], [2.177, 8.812, 9.373], [1.894, 4.702, 9.512], [4.184, 5.686, 7.973], [2.987, 8.357, 10.718], [8.884, 2.545, 8.197], [4.571, 6.675, 5.576], [6.017, 2.934, 6.339], [1.333, 4.062, 6.58], [6.666, 1.78, 11.501], [1.733, 7.992, 11.744], [7.503, 5.724, 13.003], [4.051, 9.37, 11.317], [9.097, 10.41, 7.555], [0.558, 3.603, 12.119], [2.568, 8.235, 5.595], [5.12, 2.611, 11.021], [8.727, 3.839, 7.224], [10.214, 9.823, 12.052], [6.995, 1.394, 9.873], [7.56, 3.459, 6.134], [8.839, 5.831, 12.06], [10.188, 4.301, 6.586], [6.987, 3.16, 12.514], [1.618, 2.688, 5.745], [0.97, 7.788, 8.948], [0.883, 3.939, 10.523], [9.648, 0.801, 11.593], [4.386, 8.223, 7.672], [0.036, 2.025, 12.194], [6.209, 0.022, 7.591], [9.903, 0.811, 9.976], [0.701, 8.116, 7.413], [10.209, 9.089, 5.395], [3.359, 4.402, 10.116], [4.856, 4.134, 10.638], [6.171, 10.5, 5.961], [0.667, 1.459, 7.851], [8.282, 5.855, 10.535], [5.123, 5.089, 11.929], [3.98, 7.163, 10.155], [5.818, 1.536, 5.5], [7.659, 10.104, 5.385], [1.819, 3.884, 8.101], [4.148, 8.184, 6.049], [5.887, 1.155, 8.701], [1.2, 8.951, 6.109], [4.926, 4.071, 5.946], [9.696, 1.158, 8.441], [5.078, 9.391, 5.46], [9.721, 4.53, 12.424], [6.297, 4.592, 12.946], [1.77, 10.483, 6.121], [5.759, 2.565, 7.91], [6.732, 0.728, 20.002], [4.321, 2.464, 23.191], [0.32, 9.468, 21.602], [6.782, 4.117, 19.928], [4.276, 4.049, 19.764], [2.687, 0.928, 17.929], [6.987, 7.714, 22.088], [1.493, 0.838, 19.775], [4.323, 5.963, 23.19], [3.178, 0.715, 23.612], [9.464, 0.651, 19.81], [5.62, 7.713, 23.56], [9.574, 10.02, 17.52], [0.323, 5.966, 21.602], [5.571, 9.467, 21.604], [7.636, 4.413, 16.135], [0.368, 4.214, 23.557], [8.097, 2.464, 21.799], [8.099, 5.965, 21.797], [2.906, 4.296, 18.283], [6.43, 7.669, 19.981], [6.699, 2.318, 17.98], [9.626, 7.737, 19.16], [2.569, 7.625, 18.069], [1.584, 0.828, 16.006], [5.524, 4.605, 14.339], [8.427, 4.215, 23.61], [5.489, 5.823, 19.589], [5.568, 2.466, 21.604], [3.179, 7.715, 23.612], [1.375, 5.937, 17.852], [1.627, 9.47, 17.961], [0.318, 2.463, 21.599], [9.572, 2.463, 23.187], [3.176, 4.215, 23.615], [0.203, 8.997, 15.035], [5.618, 4.214, 23.56], [9.575, 9.464, 23.19], [1.564, 7.78, 19.943], [9.572, 5.963, 23.187], [0.371, 0.716, 23.559], [7.887, 3.976, 18.062], [1.736, 4.215, 22.086], [2.849, 9.466, 21.8], [0.169, 9.484, 19.421], [5.571, 5.964, 21.603], [3.004, 7.823, 15.967], [9.48, 4.517, 19.213], [9.43, 0.955, 15.044], [8.429, 0.716, 23.615], [4.323, 9.465, 23.189], [6.986, 0.715, 22.089], [4.078, 10.446, 16.518], [5.574, 9.463, 19.399], [5.877, 5.509, 16.097], [1.465, 4.248, 19.973], [2.846, 2.466, 21.802], [2.85, 5.964, 21.8], [5.276, 2.315, 19.439], [5.619, 0.716, 23.561], [1.735, 0.714, 22.085], [0.191, 6.065, 19.5], [4.078, 5.003, 16.709], [8.098, 9.465, 21.806], [1.737, 7.715, 22.086], [3.955, 2.516, 17.847], [8.428, 7.712, 23.614], [0.37, 7.716, 23.558], [6.985, 4.215, 22.086], [6.688, 5.774, 17.984], [8.046, 0.763, 18.384], [0.166, 2.537, 19.425], [2.855, 1.152, 11.572], [7.856, 7.787, 17.717], [9.247, 2.389, 17.908], [1.509, 2.69, 17.952], [8.586, 3.003, 14.405], [6.114, 8.953, 12.527], [3.635, 6.231, 19.043], [3.153, 4.936, 14.294], [4.198, 0.522, 19.373], [5.896, 7.529, 15.931], [0.013, 10.431, 15.927], [4.402, 8.473, 18.114], [4.676, 9.185, 14.21], [2.18, 1.576, 13.626], [4.479, 8.823, 15.875], [2.121, 1.686, 9.587], [6.842, 9.742, 17.898]]}, "structure_after_r2SCAN": {"cell_angstrom": [10.5, 10.5, 29.0], "elements": "Si O Si O O Si Si O Si O O O O Si O Si O O O O Si O Si O O Si Si Si O O O O Si O O Si O O O Si O O O Si O Si O O O O O O O Si Si O O O O O O O Si Si Si O Si O O Si O O O Hf O O O Hf Hf O Hf O O O O O O O O O O Hf O O O Hf O O O Hf O O O O O Hf O O O Hf O Hf O Hf Hf O Hf O O O O O Hf Hf O Hf Hf O O O Hf O Hf Hf O O Hf O O O Hf O Hf Hf O Na O O Na Na O Na O O Mo O O Na Mo Na O", "tags": "00001100011011111111101000011110101011010100110101001100111000000000110012211121221212212221111111212211222122122122121112221111221221122122211111111111111111111", "positions_angstrom": [[4.75, 7.036, 8.732], [2.42, 5.132, 5.986], [0.911, 1.338, 6.251], [9.968, 1.146, 5.482], [8.135, 0.908, 12.031], [7.235, 5.558, 9.35], [4.015, 5.354, 6.364], [6.361, 6.863, 8.942], [9.177, 10.267, 5.915], [10.264, 8.118, 9.968], [5.657, 0.551, 12.036], [8.077, 5.046, 8.085], [1.732, 3.719, 13.205], [4.234, 0.566, 11.146], [6.111, 4.482, 9.708], [0.113, 8.287, 11.576], [1.433, 6.221, 9.205], [9.653, 7.213, 12.323], [4.528, 0.642, 9.473], [2.178, 8.812, 9.375], [1.915, 4.691, 9.523], [4.184, 5.686, 7.973], [2.984, 8.357, 10.724], [8.884, 2.545, 8.197], [4.571, 6.675, 5.576], [6.017, 2.934, 6.339], [1.333, 4.062, 6.58], [6.699, 1.723, 11.476], [1.732, 7.946, 11.725], [7.55, 5.652, 13.004], [4.01, 9.393, 11.353], [9.097, 10.41, 7.555], [0.599, 3.573, 12.139], [2.568, 8.235, 5.595], [5.124, 2.558, 10.996], [8.727, 3.839, 7.224], [10.276, 9.807, 12.042], [7.019, 1.354, 9.857], [7.56, 3.459, 6.134], [8.863, 5.81, 12.053], [10.188, 4.301, 6.586], [7.097, 3.098, 12.386], [1.618, 2.688, 5.745], [0.97, 7.788, 8.948], [0.952, 3.866, 10.532], [9.672, 0.762, 11.588], [4.386, 8.223, 7.672], [0.007, 2.007, 12.224], [6.209, 0.022, 7.591], [9.91, 0.81, 9.974], [0.701, 8.116, 7.413], [10.209, 9.089, 5.395], [3.393, 4.418, 10.118], [4.87, 4.103, 10.678], [6.171, 10.5, 5.961], [0.667, 1.459, 7.851], [8.289, 5.853, 10.53], [5.164, 4.991, 12.007], [3.998, 7.185, 10.159], [5.818, 1.536, 5.5], [7.659, 10.104, 5.385], [1.819, 3.884, 8.101], [4.148, 8.184, 6.049], [5.887, 1.155, 8.701], [1.2, 8.951, 6.109], [4.926, 4.071, 5.946], [9.696, 1.158, 8.441], [5.078, 9.391, 5.46], [9.809, 4.558, 12.356], [6.398, 4.482, 12.951], [1.77, 10.483, 6.121], [5.759, 2.565, 7.91], [7.154, -0.269, 20.198], [4.726, 1.462, 23.386], [0.726, 8.466, 21.798], [7.204, 3.115, 20.098], [4.69, 3.054, 19.971], [3.098, -0.074, 18.136], [7.392, 6.712, 22.283], [1.905, -0.146, 19.978], [4.728, 4.961, 23.385], [3.583, -0.287, 23.808], [9.883, -0.363, 19.973], [6.025, 6.71, 23.755], [10.008, 9.119, 17.585], [0.728, 4.964, 21.797], [5.976, 8.464, 21.799], [7.804, 3.319, 16.249], [0.773, 3.212, 23.752], [8.502, 1.462, 21.994], [8.504, 4.962, 21.992], [3.311, 3.294, 18.494], [6.854, 6.667, 20.172], [7.09, 1.304, 18.17], [10.063, 6.772, 19.314], [2.987, 6.631, 18.28], [1.972, -0.102, 16.218], [5.727, 4.264, 14.368], [8.832, 3.212, 23.805], [5.919, 4.823, 19.786], [5.973, 1.463, 21.799], [3.584, 6.713, 23.807], [1.793, 4.939, 18.051], [2.068, 8.482, 18.18], [0.723, 1.461, 21.795], [9.978, 1.461, 23.382], [3.582, 3.213, 23.81], [0.554, 8.259, 14.992], [6.024, 3.211, 23.755], [9.98, 8.461, 23.386], [1.986, 6.774, 20.141], [9.977, 4.961, 23.382], [0.776, -0.287, 23.754], [8.244, 2.976, 18.206], [2.141, 3.212, 22.282], [3.254, 8.463, 21.995], [0.605, 8.495, 19.61], [5.976, 4.962, 21.798], [3.392, 6.806, 16.161], [9.864, 3.576, 19.316], [9.86, 0.256, 15.123], [8.834, -0.286, 23.81], [4.728, 8.462, 23.384], [7.391, -0.288, 22.284], [4.511, 9.462, 16.699], [6.001, 8.462, 19.587], [6.182, 4.561, 16.291], [1.847, 3.258, 20.17], [3.251, 1.463, 21.997], [3.255, 4.961, 21.995], [5.681, 1.312, 19.644], [6.024, -0.286, 23.757], [2.14, -0.288, 22.28], [0.595, 5.071, 19.687], [4.418, 3.985, 16.874], [8.503, 8.463, 22.001], [2.143, 6.712, 22.281], [4.357, 1.518, 18.062], [8.834, 6.709, 23.809], [0.775, 6.714, 23.753], [7.39, 3.212, 22.281], [7.088, 4.791, 18.15], [8.458, -0.227, 18.569], [0.566, 1.554, 19.61], [2.852, 1.17, 11.569], [8.27, 6.787, 17.898], [9.636, 1.419, 18.104], [1.906, 1.694, 18.157], [8.507, 2.042, 14.446], [5.993, 8.868, 12.517], [4.079, 5.226, 19.211], [3.156, 4.793, 14.595], [4.619, -0.477, 19.564], [6.272, 6.614, 16.223], [0.368, 9.627, 15.992], [4.782, 7.515, 18.333], [5.042, 8.163, 14.36], [2.033, 1.429, 13.611], [4.863, 7.841, 16.044], [2.126, 1.702, 9.585], [7.276, 8.741, 18.096]]}, "run_times": ["melt and quench of 2 cells with the learned potential PET-MAD, 64 runs (161 atoms): 1,928 to 7,036 s each on 4 vCPUs (AMD EPYC, Intel Xeon).", "r²SCAN relaxation, 127 runs (161 atoms): 103 to 718 s each on 16 vCPUs (AMD EPYC, Intel Xeon).", "HSE06 single point, 4 runs (161 atoms): 745 to 790 s each on 16 vCPUs (AMD EPYC, Intel Xeon)."]}